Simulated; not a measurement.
{"formula": "C16H13ClO3", "space_group": "P-1", "property": "band gap", "method": {"name": "HSE06, without phonons or spin–orbit coupling, but for the values that name the coupling", "program": "dft", "known_error": ""}, "notes": ["Coordinates of k are in the reciprocal axes of the conventional cell."], "structure": {"cell": {"a": 4.834, "b": 11.798, "c": 11.91, "alpha": 108.39, "beta": 95.71, "gamma": 91.3}, "sites": [["C", "2i", 0.0054, 0.4226, 0.3207], ["C", "2i", 0.0033, 0.7026, 0.7092], ["C", "2i", 0.0408, 0.9082, 0.1023], ["C", "2i", 0.0469, 0.9164, 0.3387], ["C", "2i", 0.1385, 0.1626, 0.7493], ["C", "2i", 0.1443, 0.1669, 0.8678], ["C", "2i", 0.1903, 0.5246, 0.7365], ["C", "2i", 0.2006, 0.7737, 0.7958], ["C", "2i", 0.2055, 0.3723, 0.0159], ["C", "2i", 0.2236, 0.9929, 0.307], ["C", "2i", 0.2247, 0.9891, 0.1894], ["C", "2i", 0.2396, 0.6084, 0.4336], ["C", "2i", 0.34, 0.2555, 0.9612], ["C", "2i", 0.3901, 0.5964, 0.8261], ["C", "2i", 0.392, 0.7214, 0.8572], ["C", "2i", 0.3981, 0.4586, 0.1143], ["H", "2i", 0.0393, 0.9044, 0.0102], ["H", "2i", 0.019, 0.3543, 0.0544], ["H", "2i", 0.0502, 0.9199, 0.4307], ["H", "2i", 0.0506, 0.6496, 0.4671], ["H", "2i", 0.1522, 0.2573, 0.336], ["H", "2i", 0.1367, 0.4129, 0.9482], ["H", "2i", 0.1941, 0.4286, 0.7164], ["H", "2i", 0.2019, 0.8702, 0.8196], ["H", "2i", 0.2836, 0.2206, 0.7255], ["H", "2i", 0.2829, 0.6323, 0.3552], ["H", "2i", 0.3626, 0.0494, 0.1658], ["H", "2i", 0.4133, 0.6378, 0.5034], ["H", "2i", 0.5261, 0.2735, 0.9226], ["O", "2i", 0.2122, 0.4819, 0.4058], ["O", "2i", 0.3728, 0.5669, 0.1445], ["O", "2i", 0.4296, 0.204, 0.0532], ["Cl", "2i", 0.4423, 0.0991, 0.4173]], "relaxed_in": "r²SCAN+rVV10", "starting_structure": "a measured one from the Crystallography Open Database"}, "values": {"band_gap_eV": 3.3, "gap_type": "indirect", "valence_top_at": "zone-boundary point k = (0.5, 0, −0.5)", "conduction_bottom_at": "Γ", "least_direct_gap_eV": 3.4, "least_direct_gap_at": "zone-boundary point k = (0.5, 0, −0.5)", "band_gap_with_spin_orbit_eV": 3.3}, "ground_state": {"method": "r²SCAN+rVV10", "program": "dft", "energy_above_hull_meV_per_atom": 232, "band_gap_eV": 2.49, "magnetic_order": "none"}, "notes_on_the_results": {"notes": ["Spin–orbit coupling doesn't change the gap in r²SCAN on this structure, and so is taken not to change HSE06's.", "The remaining notes are on the crystal's structure and ground state.", "Its volume ends 8% smaller than in the measured structure from which it began. The calculation leaves out thermal and zero-point expansion."]}, "run_times": {"this_property": ["HSE06 single point with band energies (66 atoms, 20 k-points, bands at 7 k-points): 58 s on 32 vCPUs (Intel Xeon).", "r²SCAN single point, 2 runs (66 atoms): 6 s (16 k-points) and 17 s (72 k-points) on 16 vCPUs (AMD EPYC).", "r²SCAN single point with band energies, 2 runs (66 atoms, 16 k-points): 18 s (bands at 39 k-points) and 21 s (bands at 86 k-points) on 16 vCPUs (AMD EPYC).", "r²SCAN+SOC single point with band energies (66 atoms, 16 k-points, with a search for the band edges over many further k-points): 26 s on 16 vCPUs (AMD EPYC).", "Together these used 54 vCPU-minutes.", "Of these, the runs added for a study of the band edges with spin–orbit coupling (methods run: r²SCAN, r²SCAN+SOC) used 23 vCPU-minutes.", "A calculation may also rest on runs that weren't added for it."]}}